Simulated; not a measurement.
{"formula": "Pd12In3Sn", "space_group": "P4/mmm", "property": "Bader charges", "method": {"name": "r²SCAN, with Bader's analysis of the density", "program": "our DFT code", "known_error": "In our tests on over 100 crystals, our DFT code's and VASP's mean charges of an element differed by 0.01 e in the median, and by about 0.3 e at most, in perchlorates, where our DFT code's match a calculation with all the electrons."}, "notes": ["A Bader charge is not an oxidation state: in a salt it's usually smaller, and in an alloy it also counts how the atoms share the space.", "Our own script averages the atoms' charges, and gives any maximum of the density on a bond between two like atoms of a non-metal or metalloid to those atoms.", "Electrons between the atoms, as in an electride, count as an atom's unless the density has a maximum there.", "The values leave out spin–orbit coupling."], "values": {"mean_charges_e": {"Pd": -0.29, "In": 0.85, "Sn": 0.89}, "mean_basin_volumes_Å3": {"Pd": 16.4, "In": 14.6, "Sn": 15.3}}, "structure": {"cell": {"a": 4.004, "c": 15.966}, "sites": [["Pd", "1a", 0, 0, 0], ["Pd", "1b", 0, 0, 0.5], ["Pd", "2g", 0, 0, 0.2509], ["Pd", "4i", 0, 0.5, 0.125], ["Pd", "4i", 0, 0.5, 0.376], ["In", "1c", 0.5, 0.5, 0], ["In", "2h", 0.5, 0.5, 0.2495], ["Sn", "1d", 0.5, 0.5, 0.5]], "relaxed_in": "r²SCAN", "starting_structure": "a calculated one from the Alexandria database"}, "ground_state": {"method": "r²SCAN", "program": "our DFT code", "energy_above_hull_meV_per_atom": 24, "magnetic_order": "none"}, "run_times": {"this_property": ["Our DFT code, r²SCAN single point with Bader charges (16 atoms, 864 k-points): 19 s on 16 vCPUs (Intel Xeon)."]}}